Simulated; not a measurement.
{"formula": "CuAl2Si2O7F2", "space_group": "Pnma", "property": "infrared spectrum", "method": {"name": "r²SCAN, from the harmonic vibrations at Γ and the Born charges, with those charges from Berry phases, and with the electronic permittivity in HSE06", "program": "dft", "known_error": "In our tests of r²SCAN on 200 measured infrared and Raman lines of 41 crystals, half of the frequencies were within 1.6% and nine in ten within 7%, soft ones worst, but no intensity was compared with a measurement; none of those tests was on a magnet."}, "notes": ["In our tests HSE06's electronic permittivity was 5% below the measured one in MnO, and 7 to 25% below PBEsol+U's in four oxides.", "By symmetry, the optical modes are 22Ag + 20B1g + 22B2g + 20B3g, seen in Raman spectra alone; 21B1u + 19B2u + 21B3u, seen in infrared spectra alone; and 20Au, seen in neither.", "Only a few kinds of bond are examined in naming a mode's motion, so it may also stretch others.", "The lines are at their harmonic, transverse frequencies. Stability away from Γ wasn't calculated. Intensities are areas, averaged over directions and for a mole of the formula as it's written. A relative one has the largest as 100, and is null where symmetry forbids the line. Brackets give the direction of the field that is absorbed. Only the main shares of the kinetic energy are given.", "The remaining notes are on the crystal's structure and ground state.", "r²SCAN can choose the wrong magnetic order, or give one to a crystal that really has none."], "caution": "The crystal's structure or ground state is in some doubt; see the notes after the results.", "structure": {"cell": {"a": 8.866, "b": 14.056, "c": 4.757}, "sites": [["Cu", "4c", 0.1449, 0.25, 0.1381], ["Al", "8d", 0.1312, 0.0498, 0.0957], ["Si", "8d", 0.0616, 0.6464, 0.4044], ["O", "4c", 0.4753, 0.25, 0.7564], ["O", "8d", 0.0134, 0.5582, 0.2001], ["O", "8d", 0.0343, 0.1438, 0.3043], ["O", "8d", 0.2425, 0.6464, 0.4666], ["F", "8d", 0.2463, 0.5316, 0.8952]], "relaxed_in": "r²SCAN", "starting_structure": "a calculated one from the Materials Project"}, "values": {"infrared_active_lines": 61, "strongest_line_cm-1": 907, "its_intensity_km_per_mol": 1766, "total_intensity_km_per_mol": 9376, "highest_polar_longitudinal_frequency_cm-1": 1068, "lines": [{"frequency_cm-1": 99, "symmetry": "Au", "relative_intensity": null, "raman_active": false, "kinetic_energy": "O 34%, Al 27%, F 26%"}, {"frequency_cm-1": 100, "symmetry": "B2u (∥ b)", "relative_intensity": 0, "raman_active": false, "kinetic_energy": "O 37%, Al 28%, F 22%"}, {"frequency_cm-1": 103, "symmetry": "Ag", "relative_intensity": null, "raman_active": true, "kinetic_energy": "Cu 83%"}, {"frequency_cm-1": 111, "symmetry": "B3u (∥ a)", "relative_intensity": 0, "raman_active": false, "kinetic_energy": "Cu 75%, O 17%"}, {"frequency_cm-1": 112, "symmetry": "B2g", "relative_intensity": null, "raman_active": true, "kinetic_energy": "Cu 84%"}, {"frequency_cm-1": 126, "symmetry": "B1u (∥ c)", "relative_intensity": 0, "raman_active": false, "kinetic_energy": "Cu 60%, F 25%"}, {"frequency_cm-1": 134, "symmetry": "Ag", "relative_intensity": null, "raman_active": true, "kinetic_energy": "Cu 41%, O 32%, Si 19%"}, {"frequency_cm-1": 142, "symmetry": "B1g", "relative_intensity": null, "raman_active": true, "kinetic_energy": "F 75%"}, {"frequency_cm-1": 148, "symmetry": "Ag", "relative_intensity": null, "raman_active": true, "kinetic_energy": "F 78%"}, {"frequency_cm-1": 150, "symmetry": "Au", "relative_intensity": null, "raman_active": false, "kinetic_energy": "F 48%, O 37%"}, {"frequency_cm-1": 150, "symmetry": "B1u (∥ c)", "relative_intensity": 0, "raman_active": false, "kinetic_energy": "O 39%, Cu 28%, F 27%"}, {"frequency_cm-1": 159, "symmetry": "B3g", "relative_intensity": null, "raman_active": true, "kinetic_energy": "Cu 36%, O 27%, F 18%"}, {"frequency_cm-1": 172, "symmetry": "B2g", "relative_intensity": null, "raman_active": true, "kinetic_energy": "Cu 51%, O 38%"}, {"frequency_cm-1": 174, "symmetry": "B1g", "relative_intensity": null, "raman_active": true, "kinetic_energy": "O 41%, Cu 22%, F 19%"}, {"frequency_cm-1": 177, "symmetry": "Au", "relative_intensity": null, "raman_active": false, "kinetic_energy": "Cu 40%, O 28%"}, {"frequency_cm-1": 178, "symmetry": "B3u (∥ a)", "relative_intensity": 0, "raman_active": false, "kinetic_energy": "O 48%, Cu 18%, Si 16%"}, {"frequency_cm-1": 186, "symmetry": "B3g", "relative_intensity": null, "raman_active": true, "kinetic_energy": "O 46%, F 22%, Si 20%"}, {"frequency_cm-1": 200, "symmetry": "B1u (∥ c)", "relative_intensity": 0, "raman_active": false, "kinetic_energy": "Cu 51%, F 28%, O 16%"}, {"frequency_cm-1": 200, "symmetry": "B3u (∥ a)", "relative_intensity": 0, "raman_active": false, "kinetic_energy": "F 32%, Cu 28%, O 27%"}, {"frequency_cm-1": 202, "symmetry": "B2g", "relative_intensity": null, "raman_active": true, "kinetic_energy": "O 62%"}, {"frequency_cm-1": 206, "symmetry": "Ag", "relative_intensity": null, "raman_active": true, "kinetic_energy": "O 56%, Cu 22%"}, {"frequency_cm-1": 211, "symmetry": "B2g", "relative_intensity": null, "raman_active": true, "kinetic_energy": "O 36%, F 33%, Al 20%"}, {"frequency_cm-1": 215, "symmetry": "B2u (∥ b)", "relative_intensity": 0, "raman_active": false, "kinetic_energy": "O 66%"}, {"frequency_cm-1": 220, "symmetry": "B3g", "relative_intensity": null, "raman_active": true, "kinetic_energy": "O 63%, Si 20%"}, {"frequency_cm-1": 221, "symmetry": "B3u (∥ a)", "relative_intensity": 0, "raman_active": false, "kinetic_energy": "Cu 32%, F 22%, O 22%"}, {"frequency_cm-1": 224, "symmetry": "B1g", "relative_intensity": null, "raman_active": true, "kinetic_energy": "O 44%, Cu 38%"}, {"frequency_cm-1": 230, "symmetry": "B2g", "relative_intensity": null, "raman_active": true, "kinetic_energy": "O 31%, F 28%, Cu 23%"}, {"frequency_cm-1": 239, "symmetry": "Au", "relative_intensity": null, "raman_active": false, "kinetic_energy": "O 38%, Si 30%"}, {"frequency_cm-1": 244, "symmetry": "B1g", "relative_intensity": null, "raman_active": true, "kinetic_energy": "O 58%, Si 27%"}, {"frequency_cm-1": 245, "symmetry": "B2u (∥ b)", "relative_intensity": 2, "raman_active": false, "kinetic_energy": "O 35%, F 35%"}, {"frequency_cm-1": 248, "symmetry": "B1u (∥ c)", "relative_intensity": 0, "raman_active": false, "kinetic_energy": "O 56%, Si 23%, Al 19%"}, {"frequency_cm-1": 249, "symmetry": "Ag", "relative_intensity": null, "raman_active": true, "kinetic_energy": "O 40%, F 32%"}, {"frequency_cm-1": 252, "symmetry": "B3g", "relative_intensity": null, "raman_active": true, "kinetic_energy": "F 51%, O 24%"}, {"frequency_cm-1": 252, "symmetry": "Au", "relative_intensity": null, "raman_active": false, "kinetic_energy": "O 62%, F 21%"}, {"frequency_cm-1": 275, "symmetry": "B1u (∥ c)", "relative_intensity": 0, "raman_active": false, "kinetic_energy": "O 59%, F 18%, Cu 16%"}, {"frequency_cm-1": 275, "symmetry": "B3u (∥ a)", "relative_intensity": 0, "raman_active": false, "kinetic_energy": "F 41%, O 40%"}, {"frequency_cm-1": 277, "symmetry": "B1u (∥ c)", "relative_intensity": 0, "raman_active": false, "kinetic_energy": "F 61%, O 17%"}, {"frequency_cm-1": 277, "symmetry": "B1g", "relative_intensity": null, "raman_active": true, "kinetic_energy": "F 56%, Al 27%"}, {"frequency_cm-1": 281, "symmetry": "Ag", "relative_intensity": null, "raman_active": true, "kinetic_energy": "F 42%, Cu 23%, O 20%"}, {"frequency_cm-1": 283, "symmetry": "Au", "relative_intensity": null, "raman_active": false, "kinetic_energy": "F 53%, Al 19%, O 16%"}, {"frequency_cm-1": 287, "symmetry": "B2g", "relative_intensity": null, "raman_active": true, "kinetic_energy": "F 40%, O 35%"}, {"frequency_cm-1": 288, "symmetry": "B3g", "relative_intensity": null, "raman_active": true, "kinetic_energy": "O 52%"}, {"frequency_cm-1": 289, "symmetry": "Ag", "relative_intensity": null, "raman_active": true, "kinetic_energy": "O 53%, Al 18%, F 18%"}, {"frequency_cm-1": 290, "symmetry": "B1g", "relative_intensity": null, "raman_active": true, "kinetic_energy": "O 35%, F 23%, Al 23%"}, {"frequency_cm-1": 292, "symmetry": "B2u (∥ b)", "relative_intensity": 0, "raman_active": false, "kinetic_energy": "Cu 36%, O 25%, Si 24%"}, {"frequency_cm-1": 305, "symmetry": "B2u (∥ b)", "relative_intensity": 3, "raman_active": false, "kinetic_energy": "F 56%, O 24%"}, {"frequency_cm-1": 308, "symmetry": "B2g", "relative_intensity": null, "raman_active": true, "kinetic_energy": "O 45%, Si 18%, Al 17%"}, {"frequency_cm-1": 310, "symmetry": "B3u (∥ a)", "relative_intensity": 0, "raman_active": false, "kinetic_energy": "O 82%"}, {"frequency_cm-1": 323, "symmetry": "B1u (∥ c)", "relative_intensity": 0, "raman_active": false, "kinetic_energy": "O 43%, F 26%, Al 25%"}, {"frequency_cm-1": 325, "symmetry": "B2g", "relative_intensity": null, "raman_active": true, "kinetic_energy": "O 54%, F 37%"}, {"frequency_cm-1": 327, "symmetry": "B3g", "relative_intensity": null, "raman_active": true, "kinetic_energy": "O 38%, F 32%, Si 21%"}, {"frequency_cm-1": 329, "symmetry": "Au", "relative_intensity": null, "raman_active": false, "kinetic_energy": "Al 36%, O 24%, F 16%"}, {"frequency_cm-1": 336, "symmetry": "B1g", "relative_intensity": null, "raman_active": true, "kinetic_energy": "O 54%, Si 34%"}, {"frequency_cm-1": 336, "symmetry": "Ag", "relative_intensity": null, "raman_active": true, "kinetic_energy": "O 48%, Al 38%"}, {"frequency_cm-1": 346, "symmetry": "B3g", "relative_intensity": null, "raman_active": true, "kinetic_energy": "F 45%, Al 35%"}, {"frequency_cm-1": 352, "symmetry": "B3u (∥ a)", "relative_intensity": 10, "raman_active": false, "kinetic_energy": "O 41%, F 27%, Al 18%"}, {"frequency_cm-1": 353, "symmetry": "B2u (∥ b)", "relative_intensity": 2, "raman_active": false, "kinetic_energy": "O 41%, F 24%, Al 21%"}, {"frequency_cm-1": 355, "symmetry": "B1u (∥ c)", "relative_intensity": 0, "raman_active": false, "kinetic_energy": "O 54%, Al 22%, Si 21%"}, {"frequency_cm-1": 357, "symmetry": "B3u (∥ a)", "relative_intensity": 2, "raman_active": false, "kinetic_energy": "O 50%, Al 22%, F 17%"}, {"frequency_cm-1": 357, "symmetry": "Ag", "relative_intensity": null, "raman_active": true, "kinetic_energy": "O 79%"}, {"frequency_cm-1": 362, "symmetry": "B3g", "relative_intensity": null, "raman_active": true, "kinetic_energy": "O 40%, Si 22%, Al 18%"}, {"frequency_cm-1": 363, "symmetry": "B1u (∥ c)", "relative_intensity": 1, "raman_active": false, "kinetic_energy": "O 66%, Al 16%"}, {"frequency_cm-1": 370, "symmetry": "B2g", "relative_intensity": null, "raman_active": true, "kinetic_energy": "O 39%, Al 35%, F 21%"}, {"frequency_cm-1": 374, "symmetry": "B1g", "relative_intensity": null, "raman_active": true, "kinetic_energy": "O 47%, F 19%, Al 17%"}, {"frequency_cm-1": 378, "symmetry": "Au", "relative_intensity": null, "raman_active": false, "kinetic_energy": "O 63%, Al 15%"}, {"frequency_cm-1": 391, "symmetry": "B3u (∥ a)", "relative_intensity": 16, "raman_active": false, "kinetic_energy": "O 61%, Al 27%"}, {"frequency_cm-1": 393, "symmetry": "Au", "relative_intensity": null, "raman_active": false, "kinetic_energy": "O 50%, Al 33%"}, {"frequency_cm-1": 396, "symmetry": "B2u (∥ b)", "relative_intensity": 0, "raman_active": false, "kinetic_energy": "O 55%, F 21%, Al 18%"}, {"frequency_cm-1": 400, "symmetry": "B1u (∥ c)", "relative_intensity": 30, "raman_active": false, "kinetic_energy": "O 60%, Al 34%"}, {"frequency_cm-1": 401, "symmetry": "Ag", "relative_intensity": null, "raman_active": true, "kinetic_energy": "O 75%"}, {"frequency_cm-1": 407, "symmetry": "B2g", "relative_intensity": null, "raman_active": true, "kinetic_energy": "O 73%"}, {"frequency_cm-1": 412, "symmetry": "B3u (∥ a)", "relative_intensity": 0, "raman_active": false, "kinetic_energy": "O 66%, F 24%"}, {"frequency_cm-1": 419, "symmetry": "B3g", "relative_intensity": null, "raman_active": true, "kinetic_energy": "O 80%"}, {"frequency_cm-1": 419, "symmetry": "B1g", "relative_intensity": null, "raman_active": true, "kinetic_energy": "O 50%, Al 32%"}, {"frequency_cm-1": 428, "symmetry": "B2u (∥ b)", "relative_intensity": 0, "raman_active": false, "kinetic_energy": "O 59%, Si 19%, Al 19%"}, {"frequency_cm-1": 429, "symmetry": "Ag", "relative_intensity": null, "raman_active": true, "kinetic_energy": "Al 51%, O 34%"}, {"frequency_cm-1": 437, "symmetry": "B2g", "relative_intensity": null, "raman_active": true, "kinetic_energy": "O 67%, Al 20%"}, {"frequency_cm-1": 443, "symmetry": "B2u (∥ b)", "relative_intensity": 0, "raman_active": false, "kinetic_energy": "O 61%, Si 21%"}, {"frequency_cm-1": 449, "symmetry": "B1g", "relative_intensity": null, "raman_active": true, "kinetic_energy": "O 44%, Al 30%"}, {"frequency_cm-1": 450, "symmetry": "Au", "relative_intensity": null, "raman_active": false, "kinetic_energy": "O 64%"}, {"frequency_cm-1": 456, "symmetry": "Ag", "relative_intensity": null, "raman_active": true, "kinetic_energy": "O 50%, Si 27%, Al 21%"}, {"frequency_cm-1": 461, "symmetry": "B1g", "relative_intensity": null, "raman_active": true, "kinetic_energy": "O 80%"}, {"frequency_cm-1": 462, "symmetry": "B3g", "relative_intensity": null, "raman_active": true, "kinetic_energy": "O 41%, Al 39%"}, {"frequency_cm-1": 471, "symmetry": "B2g", "relative_intensity": null, "raman_active": true, "kinetic_energy": "Al 49%, O 36%"}, {"frequency_cm-1": 471, "symmetry": "B1u (∥ c)", "relative_intensity": 12, "raman_active": false, "kinetic_energy": "O 71%"}, {"frequency_cm-1": 476, "symmetry": "B2u (∥ b)", "relative_intensity": 9, "raman_active": false, "kinetic_energy": "O 59%, Si 25%"}, {"frequency_cm-1": 476, "symmetry": "Au", "relative_intensity": null, "raman_active": false, "kinetic_energy": "O 51%, Si 38%"}, {"frequency_cm-1": 479, "symmetry": "B3g", "relative_intensity": null, "raman_active": true, "kinetic_energy": "O 48%, Al 34%"}, {"frequency_cm-1": 480, "symmetry": "B1u (∥ c)", "relative_intensity": 0, "raman_active": false, "kinetic_energy": "O 58%, Si 20%"}, {"frequency_cm-1": 486, "symmetry": "B3u (∥ a)", "relative_intensity": 14, "raman_active": false, "kinetic_energy": "O 69%, Al 15%"}, {"frequency_cm-1": 489, "symmetry": "B2g", "relative_intensity": null, "raman_active": true, "kinetic_energy": "O 56%, Si 31%"}, {"frequency_cm-1": 492, "symmetry": "B1g", "relative_intensity": null, "raman_active": true, "kinetic_energy": "O 54%, Si 21%"}, {"frequency_cm-1": 492, "symmetry": "Ag", "relative_intensity": null, "raman_active": true, "kinetic_energy": "O 69%, Si 16%"}, {"frequency_cm-1": 502, "symmetry": "B2u (∥ b)", "relative_intensity": 38, "raman_active": false, "kinetic_energy": "Al 54%, O 26%"}, {"frequency_cm-1": 503, "symmetry": "B3u (∥ a)", "relative_intensity": 4, "raman_active": false, "kinetic_energy": "O 51%, Al 28%"}, {"frequency_cm-1": 503, "symmetry": "Au", "relative_intensity": null, "raman_active": false, "kinetic_energy": "O 62%, F 19%"}, {"frequency_cm-1": 504, "symmetry": "B2g", "relative_intensity": null, "raman_active": true, "kinetic_energy": "Al 50%, O 41%"}, {"frequency_cm-1": 506, "symmetry": "Ag", "relative_intensity": null, "raman_active": true, "kinetic_energy": "O 47%, Al 39%"}, {"frequency_cm-1": 509, "symmetry": "B3g", "relative_intensity": null, "raman_active": true, "kinetic_energy": "O 41%, Al 27%, Si 26%"}, {"frequency_cm-1": 517, "symmetry": "Au", "relative_intensity": null, "raman_active": false, "kinetic_energy": "O 47%, Al 28%"}, {"frequency_cm-1": 519, "symmetry": "B1u (∥ c)", "relative_intensity": 4, "raman_active": false, "kinetic_energy": "Al 43%, O 43%"}, {"frequency_cm-1": 521, "symmetry": "B1g", "relative_intensity": null, "raman_active": true, "kinetic_energy": "O 45%, Al 41%"}, {"frequency_cm-1": 526, "symmetry": "Ag", "relative_intensity": null, "raman_active": true, "kinetic_energy": "O 79%"}, {"frequency_cm-1": 536, "symmetry": "B2u (∥ b)", "relative_intensity": 7, "raman_active": false, "kinetic_energy": "O 45%, Al 29%, F 18%"}, {"frequency_cm-1": 541, "symmetry": "B3u (∥ a)", "relative_intensity": 14, "raman_active": false, "kinetic_energy": "F 33%, O 32%, Al 19%"}, {"frequency_cm-1": 549, "symmetry": "B3g", "relative_intensity": null, "raman_active": true, "kinetic_energy": "O 70%, Si 20%"}, {"frequency_cm-1": 553, "symmetry": "B1u (∥ c)", "relative_intensity": 14, "raman_active": false, "kinetic_energy": "O 46%, F 42%"}, {"frequency_cm-1": 557, "symmetry": "B3u (∥ a)", "relative_intensity": 5, "raman_active": false, "kinetic_energy": "O 74%"}, {"frequency_cm-1": 559, "symmetry": "B2u (∥ b)", "relative_intensity": 1, "raman_active": false, "kinetic_energy": "O 45%, Al 39%"}, {"frequency_cm-1": 566, "symmetry": "B2g", "relative_intensity": null, "raman_active": true, "kinetic_energy": "O 80%"}, {"frequency_cm-1": 575, "symmetry": "B3g", "relative_intensity": null, "raman_active": true, "kinetic_energy": "O 60%, Al 33%"}, {"frequency_cm-1": 581, "symmetry": "B1g", "relative_intensity": null, "raman_active": true, "kinetic_energy": "Al 40%, O 38%, Si 21%"}, {"frequency_cm-1": 582, "symmetry": "Ag", "relative_intensity": null, "raman_active": true, "kinetic_energy": "O 34%, F 29%, Al 24%"}, {"frequency_cm-1": 591, "symmetry": "Au", "relative_intensity": null, "raman_active": false, "kinetic_energy": "O 46%, Al 39%"}, {"frequency_cm-1": 592, "symmetry": "B1g", "relative_intensity": null, "raman_active": true, "kinetic_energy": "F 58%, O 20%, Al 18%"}, {"frequency_cm-1": 594, "symmetry": "B3u (∥ a)", "relative_intensity": 0, "raman_active": false, "kinetic_energy": "O 39%, Al 38%, Si 22%"}, {"frequency_cm-1": 596, "symmetry": "B2u (∥ b)", "relative_intensity": 45, "raman_active": false, "kinetic_energy": "O 71%"}, {"frequency_cm-1": 609, "symmetry": "B3g", "relative_intensity": null, "raman_active": true, "kinetic_energy": "O 48%, Al 25%"}, {"frequency_cm-1": 609, "symmetry": "Ag", "relative_intensity": null, "raman_active": true, "kinetic_energy": "O 34%, Al 27%, F 26%"}, {"frequency_cm-1": 610, "symmetry": "Au", "relative_intensity": null, "raman_active": false, "kinetic_energy": "F 47%, Al 29%, O 18%"}, {"frequency_cm-1": 615, "symmetry": "B1u (∥ c)", "relative_intensity": 2, "raman_active": false, "kinetic_energy": "O 66%, Al 21%"}, {"frequency_cm-1": 634, "symmetry": "B2g", "relative_intensity": null, "raman_active": true, "kinetic_energy": "O 53%, Al 27%"}, {"frequency_cm-1": 638, "symmetry": "B2g", "relative_intensity": null, "raman_active": true, "kinetic_energy": "O 72%"}, {"frequency_cm-1": 641, "symmetry": "B1u (∥ c)", "relative_intensity": 0, "raman_active": false, "kinetic_energy": "O 45%, Al 23%, F 20%"}, {"frequency_cm-1": 661, "symmetry": "B3u (∥ a)", "relative_intensity": 1, "raman_active": false, "kinetic_energy": "O 68%, F 22%"}, {"frequency_cm-1": 663, "symmetry": "B1u (∥ c)", "relative_intensity": 1, "raman_active": false, "kinetic_energy": "O 69%, Al 20%"}, {"frequency_cm-1": 663, "symmetry": "Au", "relative_intensity": null, "raman_active": false, "kinetic_energy": "O 67%, Al 22%"}, {"frequency_cm-1": 667, "symmetry": "B2g", "relative_intensity": null, "raman_active": true, "kinetic_energy": "F 59%, O 20%, Al 16%"}, {"frequency_cm-1": 670, "symmetry": "B3g", "relative_intensity": null, "raman_active": true, "kinetic_energy": "F 62%, Al 19%, O 16%"}, {"frequency_cm-1": 674, "symmetry": "B2u (∥ b)", "relative_intensity": 4, "raman_active": false, "kinetic_energy": "F 62%, O 21%"}, {"frequency_cm-1": 678, "symmetry": "B1g", "relative_intensity": null, "raman_active": true, "kinetic_energy": "O 70%, Al 18%"}, {"frequency_cm-1": 686, "symmetry": "Ag", "relative_intensity": null, "raman_active": true, "kinetic_energy": "O 68%, Al 19%"}, {"frequency_cm-1": 696, "symmetry": "B3u (∥ a)", "relative_intensity": 0, "raman_active": false, "kinetic_energy": "F 34%, Al 32%, O 30%"}, {"frequency_cm-1": 735, "symmetry": "B3u (∥ a)", "relative_intensity": 6, "raman_active": false, "kinetic_energy": "O 52%, Si 47%", "motion": "stretches Si–O"}, {"frequency_cm-1": 746, "symmetry": "Ag", "relative_intensity": null, "raman_active": true, "kinetic_energy": "O 54%, Si 45%"}, {"frequency_cm-1": 750, "symmetry": "B1u (∥ c)", "relative_intensity": 17, "raman_active": false, "kinetic_energy": "O 52%, Si 39%"}, {"frequency_cm-1": 752, "symmetry": "B2g", "relative_intensity": null, "raman_active": true, "kinetic_energy": "O 47%, Si 43%"}, {"frequency_cm-1": 859, "symmetry": "Au", "relative_intensity": null, "raman_active": false, "kinetic_energy": "O 85%", "motion": "stretches Si–O"}, {"frequency_cm-1": 872, "symmetry": "B3g", "relative_intensity": null, "raman_active": true, "kinetic_energy": "O 80%, Si 18%", "motion": "stretches Si–O"}, {"frequency_cm-1": 874, "symmetry": "B2u (∥ b)", "relative_intensity": 55, "raman_active": false, "kinetic_energy": "O 76%, Si 23%", "motion": "stretches Si–O"}, {"frequency_cm-1": 894, "symmetry": "Au", "relative_intensity": null, "raman_active": false, "kinetic_energy": "O 61%, Si 39%", "motion": "stretches Si–O"}, {"frequency_cm-1": 896, "symmetry": "B1g", "relative_intensity": null, "raman_active": true, "kinetic_energy": "O 66%, Si 33%", "motion": "stretches Si–O"}, {"frequency_cm-1": 899, "symmetry": "B2u (∥ b)", "relative_intensity": 3, "raman_active": false, "kinetic_energy": "O 63%, Si 37%", "motion": "stretches Si–O"}, {"frequency_cm-1": 905, "symmetry": "B1u (∥ c)", "relative_intensity": 60, "raman_active": false, "kinetic_energy": "O 55%, Si 45%", "motion": "stretches Si–O"}, {"frequency_cm-1": 907, "symmetry": "Ag", "relative_intensity": null, "raman_active": true, "kinetic_energy": "O 63%, Si 36%", "motion": "stretches Si–O"}, {"frequency_cm-1": 907, "symmetry": "B3u (∥ a)", "relative_intensity": 100, "raman_active": false, "kinetic_energy": "O 64%, Si 36%", "motion": "stretches Si–O"}, {"frequency_cm-1": 932, "symmetry": "B1g", "relative_intensity": null, "raman_active": true, "kinetic_energy": "O 83%, Si 16%", "motion": "stretches Si–O"}, {"frequency_cm-1": 935, "symmetry": "B2u (∥ b)", "relative_intensity": 0, "raman_active": false, "kinetic_energy": "O 74%, Si 25%", "motion": "stretches Si–O"}, {"frequency_cm-1": 944, "symmetry": "B3g", "relative_intensity": null, "raman_active": true, "kinetic_energy": "O 80%, Si 20%", "motion": "stretches Si–O"}, {"frequency_cm-1": 946, "symmetry": "B2g", "relative_intensity": null, "raman_active": true, "kinetic_energy": "O 74%, Si 22%", "motion": "stretches Si–O"}, {"frequency_cm-1": 947, "symmetry": "B1u (∥ c)", "relative_intensity": 14, "raman_active": false, "kinetic_energy": "O 77%, Si 20%", "motion": "stretches Si–O"}, {"frequency_cm-1": 948, "symmetry": "B1g", "relative_intensity": null, "raman_active": true, "kinetic_energy": "O 84%, Si 16%", "motion": "stretches Si–O"}, {"frequency_cm-1": 963, "symmetry": "Ag", "relative_intensity": null, "raman_active": true, "kinetic_energy": "O 79%, Si 21%", "motion": "stretches Si–O"}, {"frequency_cm-1": 964, "symmetry": "B3g", "relative_intensity": null, "raman_active": true, "kinetic_energy": "O 74%, Si 25%", "motion": "stretches Si–O"}, {"frequency_cm-1": 966, "symmetry": "B3u (∥ a)", "relative_intensity": 0, "raman_active": false, "kinetic_energy": "O 76%, Si 23%", "motion": "stretches Si–O"}, {"frequency_cm-1": 968, "symmetry": "Au", "relative_intensity": null, "raman_active": false, "kinetic_energy": "O 81%, Si 18%", "motion": "stretches Si–O"}, {"frequency_cm-1": 975, "symmetry": "B2u (∥ b)", "relative_intensity": 18, "raman_active": false, "kinetic_energy": "O 82%, Si 16%", "motion": "stretches Si–O"}, {"frequency_cm-1": 978, "symmetry": "B2g", "relative_intensity": null, "raman_active": true, "kinetic_energy": "O 67%, Si 32%", "motion": "stretches Si–O"}, {"frequency_cm-1": 980, "symmetry": "Au", "relative_intensity": null, "raman_active": false, "kinetic_energy": "O 68%, Si 32%", "motion": "stretches Si–O"}, {"frequency_cm-1": 989, "symmetry": "B3u (∥ a)", "relative_intensity": 2, "raman_active": false, "kinetic_energy": "O 58%, Si 33%", "motion": "stretches Si–O"}, {"frequency_cm-1": 995, "symmetry": "Ag", "relative_intensity": null, "raman_active": true, "kinetic_energy": "O 66%, Si 33%", "motion": "stretches Si–O"}, {"frequency_cm-1": 1019, "symmetry": "B3g", "relative_intensity": null, "raman_active": true, "kinetic_energy": "O 64%, Si 31%", "motion": "stretches Si–O"}, {"frequency_cm-1": 1035, "symmetry": "B1g", "relative_intensity": null, "raman_active": true, "kinetic_energy": "O 65%, Si 34%", "motion": "stretches Si–O"}, {"frequency_cm-1": 1040, "symmetry": "B1u (∥ c)", "relative_intensity": 5, "raman_active": false, "kinetic_energy": "O 63%, Si 36%", "motion": "stretches Si–O"}, {"frequency_cm-1": 1047, "symmetry": "B2g", "relative_intensity": null, "raman_active": true, "kinetic_energy": "O 62%, Si 35%", "motion": "stretches Si–O"}]}, "ground_state": {"method": "r²SCAN", "program": "dft", "energy_above_hull_meV_per_atom": 7, "magnetic_order": "antiferromagnetic"}, "notes_on_the_results": {"notes": ["The Born charges, as means over directions and each element's atoms, are 1.76 for Cu, 3.12 for Al, 3.28 for Si, −1.75 for O and −1.16 for F. A line's dipole needn't follow from the mean Born charges, since their principal values run from 1.23 to 2.06 for Cu, from −2.72 to −1.04 for O and from −1.67 to −0.81 for F.", "The remaining notes are on the crystal's structure and ground state.", "Without a U, the gap in r²SCAN of a compound with moments on an open d shell can be several times too narrow."]}, "run_times": {"this_property": ["r²SCAN finite-difference Γ-point phonons with their ground state (56 atoms, 30 k-points, spin-polarised): 36 min on 16 vCPUs (AMD EPYC).", "r²SCAN single point with Berry-phase polarisation, 45 runs (56 atoms, 48 k-points, spin-polarised): 37 to 84 s each on 16 vCPUs (AMD EPYC), summing to 40 min.", "HSE06 single point (56 atoms, 8 k-points, spin-polarised): 1.7 min on 16 vCPUs (AMD EPYC).", "HSE06 DFPT permittivity and Born charges with their ground state (56 atoms, 8 k-points, further k-points of its own for the field's response, spin-polarised): 10 min on 32 vCPUs (AMD EPYC).", "Together these used 26 vCPU-hours."]}}